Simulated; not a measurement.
{"formula": "Ag3PuI2Cl6", "space_group": "C2/m", "property": "plasma frequency and Fermi velocity", "method": {"name": "r²SCAN+U (U = 1 eV on Pu)", "program": "The DFT code and BoltzTraP2 26.3.1", "known_error": "In our tests on 28 metals, its plasma frequencies missed the measured ones by 13% in the median and were mostly too high, most of all in the magnets Fe and FeSn, at 1.7 and 2.6 times the measured."}, "notes": ["BoltzTraP2 interpolated the bands from 475 irreducible k-points. The sums over the Fermi surface are at 300 K, without spin–orbit coupling. The plasma frequency is Drude's, unscreened. All electrons are taken to have one mean free path λ, which isn't calculated. Correlations that make electrons heavier are left out.", "In reality an actinide's 5f bands are much changed by spin–orbit coupling and by correlation, which are left out, so these figures are only a rough guide wherever those bands reach the Fermi level.", "These figures depend on the U, and this method can leave a real Mott insulator metallic.", "These are the figures of the magnetic order that is given, and can change much with that order.", "The remaining notes are on the crystal's structure and ground state.", "r²SCAN+U can choose the wrong magnetic order, or give one to a crystal that really has none."], "caution": "The crystal's structure or ground state is in some doubt; see the notes after the results.", "structure": {"cell": {"a": 14.095, "b": 7.831, "c": 6.282, "beta": 92.29}, "sites": [["Ag", "2a", 0, 0, 0], ["Ag", "4f", 0.25, 0.25, 0.5], ["Pu", "2d", 0, 0.5, 0.5], ["I", "4i", 0.1782, 0, 0.2216], ["Cl", "4i", 0.3474, 0, 0.7314], ["Cl", "8j", 0.0747, 0.2618, 0.7466]], "relaxed_in": "r²SCAN+U (U = 1 eV on Pu)", "starting_structure": "a calculated one from the Alexandria database"}, "values": {"plasma_frequency_eV": 0.93, "rms_fermi_velocity_1e5_m_per_s": 1.38, "resistivity_times_mean_free_path_1e-16_ohm_m2": 85.0, "lowest_plasma_frequency_eV": 0.62, "highest_plasma_frequency_eV": 1.14, "resistivity_times_mean_free_path_along_best_axis_1e-16_ohm_m2": 63.5, "resistivity_times_mean_free_path_along_worst_axis_1e-16_ohm_m2": 149, "spin_polarisation_of_current_percent": 71}, "ground_state": {"method": "r²SCAN+U", "program": "dft", "energy_above_hull_meV_per_atom": 66, "magnetic_order": "ferromagnetic", "kind_of_order_is_decided_in_this_method": false}, "notes_on_the_results": {"notes": ["The plasma frequency is 1.14 eV along b, 0.95 at 16° from [101] and 0.62 at 26° from [10−1], with a root mean square of 0.93.", "The resistivity times λ is 63.5 × 10⁻¹⁶ Ω m² along b, 77.9 at 18° from [101] and 149 at 24° from [10−1], with a harmonic mean of 85.0.", "The mean plasma frequency is 0.86 eV for the majority spin and 0.35 eV for the minority spin, which add in squares. In these sums the two spins have 0.36 and 0.13 states per eV and atom, with root-mean-square velocities of 1.50 and 1.00 × 10⁵ m/s. With one relaxation time, the current's spin polarisation is 71%, in favour of the majority spin.", "The remaining notes are on the crystal's structure and ground state.", "The ground state's moments on plutonium are the spins alone, without the orbital moments that spin–orbit coupling brings. The real moments on plutonium, and their order, may be quite different, or they may vanish.", "The magnetic order is undecided, since the lowest states are too close to rank with confidence.", "The crystal comes out as a metal with its U, which suits insulators: a U favours moments, and an order of charges or orbitals that would open a gap can be missed.", "Spin–orbit coupling takes the ground state's density of states at the Fermi level from 0.50 to 0.64 per eV per atom."]}, "run_times": {"this_property": ["r²SCAN+U single point with band energies, 6 runs (12 atoms, 384 k-points, spin-polarised): from 2.5 min (bands at 70 k-points) to 4.3 min (bands at 186 k-points) on 16 vCPUs (Intel Xeon), summing to 21 min.", "BoltzTraP2, band interpolation and Boltzmann transport, 3 runs (12 atoms, 7 bands): from 2 s (475 irreducible k-points) to 3 s (186 irreducible k-points) on 4 vCPUs, summing to 8 s.", "Together these used 5.6 vCPU-hours."]}}